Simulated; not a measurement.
{"formula": "ZrIn2", "space_group": "I4_1/amd", "property": "Raman spectrum", "method": {"name": "harmonic modes at Γ, from force constants by perturbation theory in r²SCAN", "program": "The DFT code, with our own scripts for the modes and their symmetries", "known_error": "In our tests on 8 metals, half of 23 measured Raman lines were met within 2.1%, but three were 13 to 15% off."}, "notes": ["The lines' areas aren't calculated.", "The k-points can move a metal's low modes far: in our tests a denser mesh raised one by half in one metal, and made a large imaginary one real in another."], "caution": "Some of these results are doubtful; see the notes after them.", "values": {"lines_allowed_by_symmetry": 12, "strongest_line_cm-1": null, "strongest_line_percent_of_area": null, "strongest_line_efficiency_1e-9_per_cm_per_sr": null, "total_efficiency_1e-9_per_cm_per_sr": null, "lines": [{"frequency_cm-1": 56, "symmetry": "Eg", "kinetic_energy_and_motion": "In 85%"}, {"frequency_cm-1": 92, "symmetry": "B1g", "kinetic_energy_and_motion": "In 68%, Zr 32%"}, {"frequency_cm-1": 104, "symmetry": "Eg", "kinetic_energy_and_motion": "In 78%, Zr 22%"}, {"frequency_cm-1": 112, "symmetry": "Eg", "kinetic_energy_and_motion": "In 75%, Zr 25%"}, {"frequency_cm-1": 114, "symmetry": "A1g", "kinetic_energy_and_motion": "In 100%"}, {"frequency_cm-1": 119, "symmetry": "B1g", "kinetic_energy_and_motion": "In 90%"}, {"frequency_cm-1": 126, "symmetry": "A1g", "kinetic_energy_and_motion": "In 87%"}, {"frequency_cm-1": 136, "symmetry": "Eg", "kinetic_energy_and_motion": "In 90%"}, {"frequency_cm-1": 174, "symmetry": "A1g", "kinetic_energy_and_motion": "Zr 87%"}, {"frequency_cm-1": 178, "symmetry": "Eg", "kinetic_energy_and_motion": "Zr 62%, In 38%"}, {"frequency_cm-1": 186, "symmetry": "B1g", "kinetic_energy_and_motion": "Zr 58%, In 42%"}, {"frequency_cm-1": 195, "symmetry": "Eg", "kinetic_energy_and_motion": "Zr 66%, In 34%"}], "optical_modes_by_where_symmetry_allows_them": {"Raman": "3A1g + 3B1g + 6Eg", "infrared": "2A2u + 5Eu", "neither Raman nor infrared": "3B2u"}}, "structure": {"origin_choice": 2, "cell": {"a": 4.406, "c": 27.369}, "sites": [["Zr", "8e", 0, 0.25, 0.2979], ["In", "8e", 0, 0.25, 0.1246], ["In", "8e", 0, 0.25, 0.787]], "relaxed_in": "r²SCAN", "starting_structure": "a calculated one from the Materials Project"}, "ground_state": {"method": "r²SCAN", "program": "dft", "energy_above_hull_meV_per_atom": 0, "magnetic_order": "none"}, "notes_on_the_results": {"notes": ["In r²SCAN the crystal has no gap, so any laser would be in resonance.", "A separate calculation of its harmonic spectrum, by frozen waves, found no imaginary mode at its own wavevectors."]}, "run_times": {"this_property": ["r²SCAN DFPT Γ-point phonons with their ground state (12 atoms, 324 k-points): 19 min on 16 vCPUs (AMD EPYC)."]}}